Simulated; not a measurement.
{"formula": "KLi3GeS4", "space_group": "P-1", "property": "electric field gradients and quadrupole couplings", "method": {"name": "r²SCAN", "program": "dft", "known_error": "In our tests on 74 crystals, 83 quadrupole couplings of various elements lay typically 10% from the measured ones, and within 25% four times in five, though small ones can be far off."}, "notes": ["The gradients are for atoms at rest. Vzz is the tensor's principal value of largest size. A coupling is the size of eQVzz/h, for the isotope's tabulated quadrupole moment Q (Stone, IAEA, INDC(NDS)-0833, 2021). A site's number counts its element's sites in the structure's order.", "The remaining notes are on the crystal's structure and ground state.", "The gap in r²SCAN is typically 20 to 30% too narrow, by our tests."], "caution": "The crystal's structure or ground state is in some doubt; see the notes after the results.", "values": {"sites": {"K1": {"Vzz_1e21_V_per_m2": -1.37, "asymmetry": 0.67, "isotope": "39K", "quadrupole_coupling_size_MHz": 2.0, "highest_NQR_line_MHz": 1.07}, "K2": {"Vzz_1e21_V_per_m2": 1.31, "asymmetry": 0.77, "isotope": "39K", "quadrupole_coupling_size_MHz": 1.91, "highest_NQR_line_MHz": 1.05}, "Li1": {"Vzz_1e21_V_per_m2": -0.072, "asymmetry": 0.7, "Vzz_axis": "at 85° to its shortest bond (to S)", "isotope": "7Li", "quadrupole_coupling_size_MHz": 0.07, "highest_NQR_line_MHz": 0.038}, "Li2": {"Vzz_1e21_V_per_m2": 0.067, "asymmetry": 0.56, "Vzz_axis": "at 90° to its shortest bond (to S)", "isotope": "7Li", "quadrupole_coupling_size_MHz": 0.065, "highest_NQR_line_MHz": 0.034}, "Li3": {"Vzz_1e21_V_per_m2": 0.128, "asymmetry": 0.1, "Vzz_axis": "at 81° to its shortest bond (to S)", "isotope": "7Li", "quadrupole_coupling_size_MHz": 0.124, "highest_NQR_line_MHz": 0.062}, "Li4": {"Vzz_1e21_V_per_m2": 0.112, "asymmetry": 0.63, "Vzz_axis": "at 86° to its shortest bond (to S)", "isotope": "7Li", "quadrupole_coupling_size_MHz": 0.109, "highest_NQR_line_MHz": 0.058}, "Li5": {"Vzz_1e21_V_per_m2": 0.072, "asymmetry": 0.35, "Vzz_axis": "at 78° to its shortest bond (to S)", "isotope": "7Li", "quadrupole_coupling_size_MHz": 0.069, "highest_NQR_line_MHz": 0.035}, "Li6": {"Vzz_1e21_V_per_m2": 0.116, "asymmetry": 0.36, "Vzz_axis": "towards a neighbouring S", "isotope": "7Li", "quadrupole_coupling_size_MHz": 0.112, "highest_NQR_line_MHz": 0.057}, "Ge1": {"Vzz_1e21_V_per_m2": 2.39, "asymmetry": 0.05, "isotope": "73Ge", "quadrupole_coupling_size_MHz": 11.3, "highest_NQR_line_MHz": 1.89}, "Ge2": {"Vzz_1e21_V_per_m2": -3.79, "asymmetry": 0.42, "isotope": "73Ge", "quadrupole_coupling_size_MHz": 18.0, "highest_NQR_line_MHz": 2.95}, "S1": {"Vzz_1e21_V_per_m2": 13.7, "asymmetry": 0.08, "isotope": "33S", "quadrupole_coupling_size_MHz": 22.9, "highest_NQR_line_MHz": 11.5}, "S2": {"Vzz_1e21_V_per_m2": 15.3, "asymmetry": 0.04, "isotope": "33S", "quadrupole_coupling_size_MHz": 25.6, "highest_NQR_line_MHz": 12.8}, "S3": {"Vzz_1e21_V_per_m2": 16.0, "asymmetry": 0.09, "isotope": "33S", "quadrupole_coupling_size_MHz": 26.8, "highest_NQR_line_MHz": 13.4}, "S4": {"Vzz_1e21_V_per_m2": 15.4, "asymmetry": 0.05, "isotope": "33S", "quadrupole_coupling_size_MHz": 25.8, "highest_NQR_line_MHz": 12.9}, "S5": {"Vzz_1e21_V_per_m2": 13.3, "asymmetry": 0.09, "isotope": "33S", "quadrupole_coupling_size_MHz": 22.3, "highest_NQR_line_MHz": 11.2}, "S6": {"Vzz_1e21_V_per_m2": 15.6, "asymmetry": 0.04, "isotope": "33S", "quadrupole_coupling_size_MHz": 26.2, "highest_NQR_line_MHz": 13.1}, "S7": {"Vzz_1e21_V_per_m2": 13.8, "asymmetry": 0.14, "isotope": "33S", "quadrupole_coupling_size_MHz": 23.2, "highest_NQR_line_MHz": 11.6}, "S8": {"Vzz_1e21_V_per_m2": 14.7, "asymmetry": 0.09, "isotope": "33S", "quadrupole_coupling_size_MHz": 24.6, "highest_NQR_line_MHz": 12.3}}}, "structure": {"cell": {"a": 7.321, "b": 9.129, "c": 11.966, "alpha": 83.79, "beta": 77.96, "gamma": 80.81}, "sites": [["K", "2i", 0.018, 0.1243, 0.1325], ["K", "2i", 0.0352, 0.3583, 0.3751], ["Li", "2i", 0.1523, 0.4535, 0.9026], ["Li", "2i", 0.1684, 0.1781, 0.6495], ["Li", "2i", 0.319, 0.8849, 0.401], ["Li", "2i", 0.4241, 0.0425, 0.8793], ["Li", "2i", 0.4493, 0.5432, 0.3836], ["Li", "2i", 0.485, 0.3184, 0.1166], ["Ge", "2i", 0.1615, 0.7004, 0.1535], ["Ge", "2i", 0.4287, 0.7917, 0.6406], ["S", "2i", 0.1348, 0.2031, 0.8581], ["S", "2i", 0.1663, 0.6947, 0.3388], ["S", "2i", 0.1773, 0.9307, 0.5971], ["S", "2i", 0.19, 0.4721, 0.0982], ["S", "2i", 0.3384, 0.5994, 0.7581], ["S", "2i", 0.3612, 0.837, 0.0411], ["S", "2i", 0.3959, 0.311, 0.5154], ["S", "2i", 0.3937, 0.1009, 0.2726]], "relaxed_in": "r²SCAN", "starting_structure": "a guess, made by putting other elements into another crystal's structure, and relaxing or resizing it with learned potentials"}, "ground_state": {"method": "r²SCAN", "program": "dft", "energy_above_hull_meV_per_atom": 1, "magnetic_order": "none"}, "notes_on_the_results": {"notes": ["The remaining notes are on the crystal's structure and ground state.", "The crystal's relaxation moved far from the starting structure."]}, "run_times": {"this_property": ["r²SCAN single point with electric field gradients (36 atoms, 60 k-points): 20 s on 16 vCPUs (Intel Xeon)."]}}